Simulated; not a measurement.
{"formula": "Ag3RhCl6", "space_group": "P2_1/c", "property": "electric field gradients and quadrupole couplings", "method": {"name": "r²SCAN", "program": "dft", "known_error": "In our tests on 74 crystals, 83 quadrupole couplings of various elements lay typically 10% from the measured ones, and within 25% four times in five, though small ones can be far off."}, "notes": ["The gradients are for atoms at rest. Vzz is the tensor's principal value of largest size. A coupling is the size of eQVzz/h, for the isotope's tabulated quadrupole moment Q (Stone, IAEA, INDC(NDS)-0833, 2021). A site's number counts its element's sites in the structure's order.", "The remaining notes are on the crystal's structure and ground state.", "r²SCAN puts Cu's and Ag's filled d levels too high, so such a compound's gap is typically 1 to 2 eV too narrow, and can close."], "structure": {"cell": {"a": 6.543, "b": 6.718, "c": 11.736, "beta": 124.37}, "sites": [["Ag", "2a", 0, 0, 0], ["Ag", "4e", 0.2677, 0.0754, 0.742], ["Rh", "2d", 0.5, 0, 0.5], ["Cl", "4e", 0.1453, 0.058, 0.2752], ["Cl", "4e", 0.2645, 0.6732, 0.0622], ["Cl", "4e", 0.4156, 0.2022, 0.0735]], "relaxed_in": "r²SCAN", "starting_structure": "a calculated one from the Alexandria database"}, "values": {"sites": {"Ag1": {"Vzz_1e21_V_per_m2": 3.51, "asymmetry": 0.08}, "Ag2": {"Vzz_1e21_V_per_m2": -4.75, "asymmetry": 0.5}, "Rh": {"Vzz_1e21_V_per_m2": -0.31, "asymmetry": 0.62}, "Cl1": {"Vzz_1e21_V_per_m2": 16.0, "asymmetry": 0.46, "Vzz_axis": "towards a neighbouring Rh", "isotope": "35Cl", "quadrupole_coupling_size_MHz": 31.7, "highest_NQR_line_MHz": 16.4}, "Cl2": {"Vzz_1e21_V_per_m2": 17.1, "asymmetry": 0.46, "Vzz_axis": "towards a neighbouring Rh", "isotope": "35Cl", "quadrupole_coupling_size_MHz": 33.7, "highest_NQR_line_MHz": 17.4}, "Cl3": {"Vzz_1e21_V_per_m2": 18.4, "asymmetry": 0.35, "Vzz_axis": "towards a neighbouring Rh", "isotope": "35Cl", "quadrupole_coupling_size_MHz": 36.4, "highest_NQR_line_MHz": 18.5}}}, "ground_state": {"method": "r²SCAN", "program": "dft", "energy_above_hull_meV_per_atom": 14, "magnetic_order": "none"}, "notes_on_the_results": {"notes": ["By Löwdin's projections, Cl1's p orbital along the axis of Vzz holds 1.64 electrons, and the two across it 1.91 each on average; Cl2's p orbital along the axis of Vzz holds 1.63 electrons, and the two across it 1.91 each on average; Cl3's p orbital along the axis of Vzz holds 1.62 electrons, and the two across it 1.92 each on average. These counts move charge from anions to cations, so they compare only between sites with like neighbours, and to about 0.03 electron. In our tests such counts followed large changes of a gradient, but not always those of about 10%."]}, "run_times": {"this_property": ["r²SCAN single point with electric field gradients (20 atoms, 96 k-points): 21 s on 16 vCPUs (Intel Xeon).", "r²SCAN single point (20 atoms, 96 k-points): 25 s on 16 vCPUs (Intel Xeon).", "Together these used 12 vCPU-minutes."]}}